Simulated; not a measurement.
{"formula": "YNi3P2", "space_group": "C2/m", "property": "plasma frequency and Fermi velocity", "method": {"name": "r²SCAN", "program": "The DFT code and BoltzTraP2 26.3.1", "known_error": "In our tests on 28 metals, its plasma frequencies missed the measured ones by 13% in the median and were mostly too high, most of all in the magnets Fe and FeSn, at 1.7 and 2.6 times the measured."}, "notes": ["BoltzTraP2 interpolated the bands from 706 irreducible k-points. The sums over the Fermi surface are at 300 K, without spin–orbit coupling. The plasma frequency is Drude's, unscreened. All electrons are taken to have one mean free path λ, which isn't calculated. Correlations that make electrons heavier are left out."], "structure": {"cell": {"a": 14.915, "b": 3.698, "c": 9.083, "beta": 106.81}, "sites": [["Y", "2a", 0, 0, 0], ["Y", "4i", 0.1537, 0, 0.7005], ["Ni", "2d", 0, 0.5, 0.5], ["Ni", "4i", 0.0473, 0, 0.34], ["Ni", "4i", 0.2193, 0, 0.3932], ["Ni", "4i", 0.3251, 0, 0.032], ["Ni", "4i", 0.3703, 0, 0.7913], ["P", "4i", 0.2008, 0, 0.1309], ["P", "4i", 0.3606, 0, 0.547], ["P", "4i", 0.4687, 0, 0.2201]], "relaxed_in": "r²SCAN", "starting_structure": "a calculated one from the Alexandria database"}, "values": {"plasma_frequency_eV": 2.24, "rms_fermi_velocity_1e5_m_per_s": 2.25, "resistivity_times_mean_free_path_1e-16_ohm_m2": 23.9, "lowest_plasma_frequency_eV": 1.82, "highest_plasma_frequency_eV": 2.83, "resistivity_times_mean_free_path_along_best_axis_1e-16_ohm_m2": 16.6, "resistivity_times_mean_free_path_along_worst_axis_1e-16_ohm_m2": 33.6}, "ground_state": {"method": "r²SCAN", "program": "dft", "energy_above_hull_meV_per_atom": 9, "magnetic_order": "none"}, "notes_on_the_results": {"notes": ["The plasma frequency is 2.83 eV along b, 1.94 at 23° from [101] and 1.82 at 5° from [10−1], with a root mean square of 2.24. On their own k-mesh, these sums have 0.51 states per eV and atom at the Fermi level.", "The resistivity times λ is 16.6 × 10⁻¹⁶ Ω m² along b, 28.1 at 17° from the normal to the ab plane and 33.6 at 17° from a, with a harmonic mean of 23.9."]}, "run_times": {"this_property": ["r²SCAN single point with band energies, 5 runs (18 atoms, 225 k-points): from 18 s (bands at 104 k-points) to 51 s (bands at 706 k-points) on 16 vCPUs (AMD EPYC), summing to 3.2 min.", "BoltzTraP2, band interpolation and Boltzmann transport, 3 runs (18 atoms, 9 bands): from 5 s (104 irreducible k-points) to 5 s (706 irreducible k-points) on 4 vCPUs (AMD EPYC), summing to 15 s.", "Together these used 52 vCPU-minutes."]}}